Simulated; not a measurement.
{"property": "migration barrier of a dopant or an impurity", "host": "ZrSiO4", "host_structure": "zircon-type", "guest": "Ta", "defect": "interstitial Ta", "charge": 5, "unpaired_electrons": 0, "choice_of_charge": "A rough first look in r²SCAN tried the charges +5, +4, +3 and +2. This one was taken as the lowest of those over part of the gap. It needn't be the stable one at a given Fermi level.", "definition": "The highest point of the lowest path that was found on which the guest can travel without end in at least one direction, counted from the defect's lowest form (a form is a relaxed local minimum), at a fixed charge and spin. As for diffusion in equilibrium, the path needn't pass through that form, though a guest that starts there has to get out of it first. The guest may take a host atom's site while that atom stays beside it (within 3.3 Å for the lowest form, unless the path has a lower one, and about 4.7 Å on the way, or 0.3 Å more in the larger cell). It leaves out the energy to form the defect, and any trapping at others.", "method": "Plane-wave PAW DFT in our DFT code, on the host's r²SCAN lattice, with the supercell fixed and all atoms free. Forms were relaxed from many starts and joined by climbing-image elastic bands, in r²SCAN at 420 eV, in 96 sites with one mean-value k-point. The search then went on from its low forms and hops in 324 sites with the Γ point. In all it took 187 relaxations and 180 bands in r²SCAN. r²SCAN's barrier is from single points on the deciding structures, at 520 eV with one mean-value k-point. HSE06's adds to each of those the change from r²SCAN to HSE06 in the 96-site cell, where both relaxed the forms and the bands. HSE06 had no search of its own. The barrier has no spin polarisation. Single points at 420 eV, with the searches' k-points, then tested the lowest form and the highest saddle against r²SCAN's triplet and, if that lay under 2.5 eV above, against a start with opposite spins. Warnings about magnetism can come from those. A charged cell has a uniform background, and no correction, which would nearly cancel in a barrier. There is no zero-point, thermal, spin–orbit or added dispersion term.", "known_errors": "Against measured barriers of interstitials, r²SCAN missed 13 in covalent semiconductors, mostly silicon, by 0.11 eV on average (at worst 0.75 too low); 5 of H, Li and He in TiO₂, SnO₂ and In₂O₃ by 0.42 eV on average (at worst 1.15 too low); and 10 loosely measured ones, most in nitrides, by 0.43 eV on average (at worst 1.15 too low). HSE06 did about as well. None was of a halogen or in HfO₂, ZrO₂ or Al₂O₃, and a measured barrier can include trapping or be along a harder direction. The search can miss a lower form or path. A second one, with other random starts and twice the effort, moved 3 of 97 barriers by over 0.1 eV. VASP, on the same structures, came within 0.02 eV of 18 r²SCAN barriers of closed-shell defects in hosts with a gap, on average, and 0.11 at worst.", "migration_barrier_eV": {"r2SCAN": 1.77, "HSE06": 1.71}, "r2SCAN_barrier_is_for_travel": "along [0 0 1]", "directions": {"about": "These are r²SCAN's as relaxed, and those by extent count from form A. Directions and planes are in the conventional cell, and stand for their equivalents, which together may span more dimensions than one path does. All but the lowest had a lighter search, and so are upper bounds.", "r2SCAN_barriers_by_extent_of_travel_eV": {"along [0 0 1]": 1.78, "in all three dimensions": 2.62}, "if_it_never_rests_on_a_host_site": {"r2SCAN_barrier_eV": 0.64, "from_a_form_whose_r2SCAN_energy_is_eV": 1.14, "which_is": "Ta between the sites, with a displaced Si atom 3.1 Å from it. Nearest to the guest are 4 O at 1.80 to 2.07 Å."}}, "path": {"about": "Structures and energies here are r²SCAN's as relaxed, before the final single points, and energies count from form A. A letter stands for all of a form's copies by symmetry, and a hop may be taken either way. Up to five of the lowest forms are listed, with those on the path. Other atoms than those named may lie well off their sites.", "forms": {"A": {"r2SCAN_energy_eV": 0.0, "is": "Ta between the sites, with a displaced Si atom 3.6 Å from it. Nearest to the guest are 5 O at 1.82 to 2.07 Å."}, "B": {"r2SCAN_energy_eV": 0.49, "is": "Ta between the sites, with a displaced Si atom 3.6 Å from it. Nearest to the guest are 5 O at 1.82 to 2.08 Å."}, "C": {"r2SCAN_energy_eV": 0.72, "is": "Ta on a site of Si, with a displaced Si atom 3.1 Å from it. Nearest to the guest are 4 O at 1.79 to 1.91 Å."}, "D": {"r2SCAN_energy_eV": 1.14, "is": "Ta between the sites, with a displaced Si atom 3.1 Å from it. Nearest to the guest are 4 O at 1.80 to 2.07 Å."}, "E": {"r2SCAN_energy_eV": 1.18, "is": "Ta between the sites, with a displaced Si atom 3.1 Å from it. Nearest to the guest are 2 O at 1.82 to 1.83 Å and 4 O at 2.05 to 2.16 Å."}, "F": {"r2SCAN_energy_eV": 1.19, "is": "Ta between the sites. Nearest to the guest are 6 O at 1.81 to 2.08 Å."}, "G": {"r2SCAN_energy_eV": 1.4, "is": "Ta between the sites. Nearest to the guest are 6 O at 1.88 to 2.07 Å."}}, "hops": [{"hop": 1, "between": ["A", "D"], "largest_moves": "Ta by 1.1 Å", "r2SCAN_energies_along_it_eV": [0.0, 0.1, 0.72, 0.96, 1.17, 1.14]}, {"hop": 2, "between": ["A", "B"], "largest_moves": "Si by 0.8 Å and O by 0.8 Å", "r2SCAN_energies_along_it_eV": [0.0, 0.31, 0.78, 0.6, 0.49]}, {"hop": 3, "between": ["B", "G"], "largest_moves": "Si by 1.4 Å and Ta by 0.5 Å", "r2SCAN_energies_along_it_eV": [0.49, 1.1, 1.68, 1.78, 1.64, 1.4], "is_the_highest": true}, {"hop": 4, "between": ["A", "A"], "largest_moves": "Ta by 0.8 Å", "r2SCAN_energies_along_it_eV": [0.0, 0.23, 0.41, 0.41, 0.18, 0.0]}], "a_sequence_of_hops_that_repeats": [1, 2, 3, 3, 2, 4, 1], "at_the_highest_saddle": "Nearest to the guest are 5 O at 1.87 to 2.08 Å.", "r2SCAN_top_of_the_lowest_path_found_that_passes_through_C_as_relaxed_eV": 1.79}, "r2SCAN_as_relaxed_by_sites_in_the_supercell_eV": {"96": 1.76, "324": 1.77, "96, for the larger cell's form and saddle": 1.76}, "structures": {"about": "The cells are the host's r²SCAN ones. The atoms are those within 4.5 Å of the guest, in Å from it, as r²SCAN relaxed them. The saddle needn't lie beside the lowest form.", "space_group": "I4_1/amd (141)", "conventional_cell_ang": [[6.624, 0.0, 0.0], [0.0, 6.624, 0.0], [0.0, 0.0, 5.988]], "supercell_ang": [[-9.935, 9.935, 8.982], [9.935, -9.935, 8.982], [9.935, 9.935, -8.982]], "lowest_form": ["Ta 0.00 0.00 0.00", "O 1.08 0.00 1.46", "O -0.20 1.62 -0.80", "O -1.80 0.12 0.84", "O 1.04 -0.60 -1.66", "O -0.03 -2.07 0.00", "O -1.90 -0.71 -1.44", "Si 1.27 -2.15 -1.07", "O 2.40 1.53 -0.75", "Zr -2.34 1.53 -1.28", "Si -2.12 1.42 1.90", "Zr -2.29 -2.18 0.45", "Zr 1.24 -2.15 2.04", "O -0.93 -2.05 2.30", "O 2.42 -2.15 0.03", "Zr 1.15 1.44 -2.70", "O 1.35 2.61 1.55", "O -0.88 1.45 2.93", "O -2.24 2.55 0.76", "O -0.96 1.35 -3.09", "Si 2.44 2.63 0.40", "Si -2.07 -1.93 -2.57", "Zr 1.16 1.33 3.45", "O 1.19 -3.17 -2.26", "O 1.15 -0.80 3.82", "O -2.14 -3.17 -1.51", "O -0.86 -1.95 -3.65", "O 1.05 3.45 -2.26", "O -2.19 3.51 -1.58", "Si -2.14 -2.00 3.39", "O 3.29 -1.97 2.34"], "highest_saddle": ["Ta 0.00 0.00 0.00", "O -1.71 -0.27 -0.71", "O -0.26 1.08 1.50", "O 1.86 -0.19 0.31", "O 0.46 0.98 -1.69", "O -0.28 -1.81 0.99", "O 0.54 -1.93 -1.31", "O -1.42 2.38 -0.43", "Si 1.87 1.86 -1.44", "O 1.85 2.44 0.03", "Zr -1.69 -2.36 -1.10", "Zr 2.00 -2.31 0.66", "Zr 1.97 1.13 2.15", "Si -1.86 2.32 1.12", "Zr -1.65 1.07 -2.52", "O 1.89 -0.99 2.56", "Si -1.54 -2.17 2.04", "O -2.78 1.18 1.70", "O -1.55 -1.02 -2.97", "O -1.58 -0.98 3.14", "O -2.71 -2.27 0.93", "Si 1.78 -2.17 -2.39", "O 3.02 0.96 -2.07", "O 3.01 -2.23 -1.33", "Zr -1.53 0.99 3.67", "O 1.80 -1.01 -3.54", "O 0.60 1.08 3.96", "O -1.28 2.99 2.64", "O -3.62 1.13 -2.02", "O 1.72 2.89 -2.81", "O 3.94 1.11 1.64", "O 1.79 3.21 2.46", "O -0.25 1.08 -4.31"]}, "warnings_in_any_run_including_those_set_aside": {"cutoff_below_recommended": "The cutoff of 420 eV is below the recommended 500 eV.", "changed_orbitals": "An atom's p, d or f electrons moved to other orbitals or atoms between two SCF runs.", "neb_end_point": "The first end point is at least 1.169 eV higher than another geometry on the same side of the energy maximum, so the barrier from this end point is underestimated."}, "run_times": ["a first look at one charge, with several r²SCAN relaxations side by side, in our DFT code (97 atoms): 293 s on 16 vCPUs (AMD EPYC).", "a stretch of the search, which is many r²SCAN relaxations and elastic bands, in our DFT code, 5 runs (97 to 325 atoms): 2,883 to 6,398 s each on 16 vCPUs (AMD EPYC).", "r²SCAN single point, in our DFT code, 2 runs (97 atoms): 18 to 20 s each on 16 vCPUs (AMD EPYC).", "r²SCAN single point, at the higher cutoff and on the finer mesh, in our DFT code, 3 runs (325 atoms): 87 to 116 s each on 16 vCPUs (AMD EPYC).", "relaxations in r²SCAN and then in HSE06, in our DFT code (97 atoms): 85 s on 16 vCPUs (AMD EPYC).", "elastic bands in r²SCAN and then in HSE06, with their ends' relaxations, in our DFT code, 2 runs (97 atoms): 261 to 443 s each on 16 vCPUs (AMD EPYC).", "HSE06 single point, in our DFT code (97 atoms): 53 s on 16 vCPUs (AMD EPYC).", "r²SCAN single points that test a closed shell against spin-polarised states, in our DFT code, 3 runs (97 to 325 atoms): 54 to 282 s each on 16 vCPUs (AMD EPYC)."]}